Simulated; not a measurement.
{"formula": "Cs2Tl2HgSe4", "space_group": "P-1", "property": "Bader charges", "method": {"name": "r²SCAN+rVV10, with Bader's analysis of the density", "program": "our DFT code", "known_error": "In our tests on over 100 crystals, our DFT code's and VASP's mean charges of an element differed by 0.01 e in the median, and by about 0.3 e at most, in perchlorates, where our DFT code's match a calculation with all the electrons."}, "notes": ["Sites are numbered by element in the order of the structure's list, and are given only where an element's atoms differ by 0.05 e or more.", "A Bader charge is not an oxidation state: in a salt it's usually smaller, and in an alloy it also counts how the atoms share the space.", "Our own script averages the atoms' charges, and gives any maximum of the density on a bond between two like atoms of a non-metal or metalloid to those atoms.", "The values leave out spin–orbit coupling.", "The remaining notes are on the crystal's structure and ground state.", "The gap in r²SCAN+rVV10 is typically 20 to 30% too narrow, by our tests."], "caution": "The crystal's structure or ground state is in some doubt; see the notes after the results.", "structure": {"cell": {"a": 6.094, "b": 7.01, "c": 8.065, "alpha": 73.7, "beta": 89.18, "gamma": 71.3}, "sites": [["Cs", "2i", 0.1902, 0.2068, 0.4068], ["Tl", "2i", 0.3113, 0.3585, 0.8856], ["Hg", "1a", 0, 0, 0], ["Se", "2i", 0.3007, 0.8297, 0.8351], ["Se", "2i", 0.3695, 0.6441, 0.3903]], "relaxed_in": "r²SCAN+rVV10", "starting_structure": "a calculated one from the Alexandria database"}, "values": {"mean_charges_e": {"Cs": 0.78, "Tl": 0.43, "Hg": 0.28, "Se": -0.67}, "charges_of_unlike_sites_e": {"Se1": -0.73, "Se2": -0.62}, "mean_basin_volumes_Å3": {"Cs": 36.5, "Tl": 34.5, "Hg": 29.8, "Se": 35.1}}, "ground_state": {"method": "r²SCAN+rVV10", "program": "our DFT code", "energy_above_hull_meV_per_atom": 45, "magnetic_order": "none"}, "notes_on_the_results": {"notes": ["The remaining notes are on the crystal's structure and ground state.", "Started from a learned potential's guess instead, DFT relaxes the crystal into another form, with space group P-1 and 33.73 Å³ per atom, which is 13 meV per atom lower, and which the energy above the hull doesn't count."]}, "run_times": {"this_property": ["Our DFT code, r²SCAN+rVV10 single point with Bader charges (9 atoms, 120 k-points): 13 s on 16 vCPUs (Intel Xeon)."]}}